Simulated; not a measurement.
{"material": "amorphous TiO₂", "defect": "S in place of O", "method": "These results are calculated by density functional theory, in the hybrid HSE06 unless a key names another functional. The film is modelled by 6 periodic cells, with no surface, which were chosen from 8 for a low energy and a wide gap. First the learned potential PET-MAD-S 1.6 quenched them from the melt at about 50 K/ps, with springs to keep hot anions from pairing. r²SCAN then aged each by keeping whichever of over 100 local disturbances lowered it, and r²SCAN+rVV10 relaxed it to zero stress. Plain r²SCAN then relaxed its atoms once more. Each site is a random O atom of a cell. The film only relaxes about the defect, and isn't melted or annealed with it, so an impurity that was there during growth may be bonded otherwise. Our plane-wave PAW DFT code relaxed each charge at fixed volume and spin, first in r²SCAN (500 eV) from distorted starts and from the neighbouring charges' structures, and then in HSE06 (450 eV) from the best of those, at Γ. Spin–orbit coupling and zero-point motion are left out. Charged cells have Kumagai and Oba's correction, and vertical levels that of Gake et al., both in our own code, with the film's dielectric constants from perturbation theory in r²SCAN, at Γ in one to three of its cells.", "known_error": "In our tests, mostly on vacancies, H and main-group guests in oxides and nitrides, a site's thermodynamic level in HSE06 moved by 0.05 eV in VASP at the same structures (root mean square), by 0.2 in a cell four times as large, and by 0.2 with 60% more starts, which moved a mean of six sites by 0.1. Most hardly moved, and a few by 1 eV or more. Those starts moved HSE06's vertical levels by 0.4 eV, and formation energies in both HSE06 and r²SCAN by 0.2, apart from two sites in Si₃N₄. Where we compared them, HSE06's gaps of such cells lay from about 1.5 eV under measured ones (SiO₂ and AlN) to about 1 over (Nb₂O₅), so whether a level near an edge is in a real film's gap isn't settled.", "check_against_measurements": "In HSE06, eleven vertical levels in amorphous oxides were 0.9 eV from measured absorption, photoemission and detrapping energies (root mean square), which misses our bar of 0.6, though an absorption also has the attraction that these leave out. The error in a change was 1.2 eV, against 2.1 for predicting none. HSE06's thermodynamic levels in two silicate glasses failed against redox potentials in melts: under 80% of pairs were in order, and changes were worse than predicting none. A melt compensates each charge and these cells don't, and the errors follow the defect's charge, by about 1 eV for each unit.", "definitions": "A level is the Fermi level at which two relaxed charges are equal in energy, whatever barrier lies between them. A vertical level keeps the atoms of its first charge, and has no attraction between electron and hole. Each method's edges are its own highest filled and lowest empty levels of the same cell with nothing added. They can be tail states, and they and the film's own traps can lie on the miscoordinated atoms that a fast quench leaves. U is the level at which a charge gains an electron less that at which it loses one. It is given only at sites where every carrier is on or beside the defect, so its mean needn't be the difference of the mean levels. A carrier counts as spread if under about half of it lies in a sphere of 15 atoms' volume. So small a cell can't hold a shallow, hydrogen-like state. A state with no unpaired electron is spin-restricted. Each method has its own state of each charge, which is the lowest that it found, except that one with a spread carrier has to be 0.7 eV lower to count, and one with a carrier trapped elsewhere 0.5 eV. Charges that weren't tried can be lower, as the film itself can trap further carriers. A bond is any contact within 0.45 Å of the covalent radii's sum that no third atom bridges at over 80°. Formation energies have the Fermi level at the method's own valence edge, and exchange atoms with orthorhombic S₈ and O₂ molecules. They leave out what the glass itself gained, where undoing the defect shows a gain. An atom's spin or share is that in its Voronoi cell.", "charges_tried": ["+2", "+1", "0", "−1"], "site": "5 of 6", "place_angstrom": [9.12, 7.21, 8.45], "bonds_of_the_O_that_was_there_in_r2scan": "Ti at 1.75, Ti at 1.96, Ti at 2.53 Å", "the_host_cells_atoms_by_number_of_bonds_in_r2scan": {"O": {"2": 16, "3": 49, "4": 7}, "Ti": {"5": 12, "6": 21, "7": 3}}, "structure_before_relaxing_made_from_the_r2scan_host": {"lattice_angstrom": [[10.598, 0.088, -0.123], [0.089, 10.547, -0.091], [-0.128, -0.089, 11.126]], "positions_angstrom": {"O1": [3.13, 9.48, 5.54], "O2": [3.75, 8.34, 9.42], "O3": [0.63, 1.91, 8.08], "O4": [7.34, 2.26, 3.4], "O5": [7.53, 2.37, 9.15], "O6": [6.27, 10.16, 5.37], "O7": [8.81, 9.53, 0.02], "O8": [8.12, 7.13, 4.63], "O9": [8.92, 0.26, 5.01], "O10": [9.63, 1.46, 10.42], "O11": [5.44, 4.07, 9.72], "O12": [1.95, 5.38, 2.14], "O13": [6.67, 7.08, 6.96], "O14": [5.39, 8.2, 3.67], "O15": [3.64, 4.04, 0.66], "O16": [0.79, 0.66, 3.8], "O17": [9.02, 5.43, 6.49], "O18": [6.1, 1.52, 6.97], "O19": [10.34, 7.64, 5.94], "O20": [7.91, 5.31, 10.35], "O21": [2.17, 3.1, 3.22], "O22": [5.11, 6.12, 11.08], "O23": [2.23, 6.89, 5.01], "O24": [5.13, 3.42, 3.04], "O25": [3.52, 4.98, 4.67], "O26": [7.21, 5.79, 2.03], "O27": [8.35, 9.03, 6.47], "O28": [0.64, 10.0, 6.58], "O29": [6.01, 10.56, 2.42], "O30": [3.5, 0.93, 7.66], "O31": [9.66, 4.08, 8.82], "O32": [0.9, 4.98, 6.38], "O33": [2.56, 6.31, 10.87], "O34": [4.18, 6.16, 2.51], "O35": [1.37, 2.35, 0.89], "O36": [4.38, 1.67, 1.07], "O37": [5.25, 1.43, 9.38], "O38": [0.69, 5.95, 9.11], "O39": [3.6, 5.98, 8.48], "O40": [7.16, 1.04, 0.64], "O41": [3.0, 0.09, 2.86], "O42": [9.89, 7.13, 0.0], "O43": [0.43, 8.78, 4.14], "O44": [6.05, 5.76, 4.3], "O45": [0.76, 10.27, 1.14], "O46": [2.78, 3.23, 9.5], "O47": [1.81, 7.35, 7.38], "O48": [5.58, 9.85, 10.35], "O49": [8.08, 4.43, 4.51], "O50": [7.53, 10.13, 8.44], "O51": [6.28, 7.63, 9.26], "O52": [3.29, 3.84, 7.0], "O53": [4.33, 6.8, 6.23], "O54": [10.52, 4.6, 0.42], "O55": [8.95, 1.49, 7.19], "O56": [2.75, 0.55, 10.2], "O57": [6.61, 8.27, 1.22], "O58": [4.0, 8.55, 0.94], "O59": [9.91, 2.73, 2.27], "O60": [2.97, 8.24, 3.13], "O61": [1.12, 8.0, 1.58], "O62": [0.93, 8.61, 9.83], "O63": [8.27, 8.79, 3.0], "O64": [1.73, 1.91, 5.9], "O65": [6.5, 4.29, 7.0], "O66": [9.08, 0.44, 2.24], "O67": [4.9, 9.3, 7.54], "O68": [9.97, 2.68, 5.0], "O69": [6.81, 3.5, 1.24], "O70": [4.1, 1.34, 4.84], "O71": [-0.13, 4.94, 3.57], "Ti72": [7.53, 0.26, 6.55], "Ti73": [-0.62, 4.42, 5.19], "Ti74": [2.81, 5.58, 6.51], "Ti75": [0.62, 4.04, 2.14], "Ti76": [2.39, 1.54, 4.17], "Ti77": [2.83, 2.16, 11.14], "Ti78": [10.36, 1.41, 0.96], "Ti79": [6.63, 4.93, 0.08], "Ti80": [4.56, 0.14, 6.1], "Ti81": [7.0, 7.32, 3.13], "Ti82": [5.91, 1.85, 1.92], "Ti83": [4.88, 7.5, 7.9], "Ti84": [9.0, 1.65, 3.63], "Ti85": [9.2, 8.66, 4.8], "Ti86": [9.77, 5.48, 10.18], "Ti87": [9.52, 2.36, 8.8], "Ti88": [4.16, 10.36, 9.14], "Ti89": [2.43, 2.4, 7.66], "Ti90": [1.58, 8.54, 5.8], "Ti91": [3.72, 4.79, 10.17], "Ti92": [6.8, 0.66, 9.95], "Ti93": [6.84, 4.29, 3.14], "Ti94": [7.78, 9.87, 1.47], "Ti95": [1.46, 9.57, 2.8], "Ti96": [2.67, 6.98, 1.54], "Ti97": [10.57, 8.75, 0.02], "Ti98": [10.46, 6.39, 7.28], "Ti99": [7.19, 5.58, 5.88], "Ti100": [4.5, 9.42, 2.48], "Ti101": [0.01, 1.09, 6.36], "Ti102": [2.07, 7.3, 9.3], "Ti103": [7.72, 8.19, 8.07], "Ti104": [3.97, 6.92, 4.31], "Ti105": [6.11, 2.94, 8.19], "Ti106": [3.55, 4.41, 2.94], "Ti107": [5.35, 7.99, 10.91], "S108": [9.12, 7.21, 8.45]}}, "gap_in_hse06_ev": 4.22, "gap_in_r2scan_ev": 2.98, "levels": [{"charges": "+2/+1", "above_valence_edge_in_hse06_ev": 3.43, "below_conduction_edge_in_hse06_ev": 0.78, "above_valence_edge_in_r2scan_ev": 2.59, "notes_on_hse06": ["Here the spin changes on the atoms beside the S, and hardly on the S itself."]}, {"charges": "+1/0", "above_valence_edge_in_hse06_ev": 1.87, "below_conduction_edge_in_hse06_ev": 2.34, "above_valence_edge_in_r2scan_ev": 1.11, "notes_on_hse06": ["Here the spin changes on the atoms beside the S, and hardly on the S itself."]}, {"charges": "0/−1", "above_valence_edge_in_hse06_ev": 3.75, "below_conduction_edge_in_hse06_ev": 0.47, "above_valence_edge_in_r2scan_ev": 2.89, "notes_on_hse06": ["Here the spin changes on the atoms beside the S, and hardly on the S itself."]}, {"charges": "+2/0", "above_valence_edge_in_hse06_ev": 2.65, "below_conduction_edge_in_hse06_ev": 1.56, "above_valence_edge_in_r2scan_ev": 1.85}], "vertical_levels": [{"from_charge": "+1", "to_charge": "+2", "above_valence_edge_in_hse06_ev": 2.53, "below_conduction_edge_in_hse06_ev": 1.68}, {"from_charge": "0", "to_charge": "+1", "above_valence_edge_in_hse06_ev": 0.61, "below_conduction_edge_in_hse06_ev": 3.6}, {"from_charge": "−1", "to_charge": "0", "above_valence_edge_in_hse06_ev": 2.96, "below_conduction_edge_in_hse06_ev": 1.25}], "u_by_charge_in_hse06_ev": {"+1": -1.56, "0": 1.88}, "states_in_hse06": [{"charge": "+2", "unpaired_electrons": 0, "carriers": "on or beside the defect", "lowest_of_the_charges_tried_at_fermi_levels": "below 2.65 eV", "formation_energy_in_r2scan_ev": 0.2, "correction_included_in_hse06_ev": 0.34, "bonds_of_the_added_S": "O at 1.66, Ti at 2.38, Ti at 2.52 Å", "new_bonds_between_anions": ["O42–S108 at 1.66 Å"], "other_minima": [{"uncorrected_energy_over_this_in_hse06_ev": 0.13, "unpaired_electrons": 0}], "unpaired_electrons_tried_in_either_method": [0, 2], "starts": {"HSE06": 3, "r²SCAN": 18}, "largest_force_ev_per_angstrom": 0.013, "relaxed_positions_of_atoms_that_moved_over_0.15_angstrom": {"O1": [3.3, 9.01, 5.43], "O2": [3.67, 8.37, 9.21], "O3": [0.78, 1.82, 8.1], "O7": [8.91, 9.48, 0.19], "O10": [9.67, 1.28, 10.4], "O13": [6.53, 7.18, 6.81], "O16": [0.84, 0.62, 3.95], "O18": [6.53, 1.94, 6.81], "O23": [2.14, 6.81, 4.85], "O28": [0.85, 9.98, 6.46], "O30": [3.55, 0.69, 7.54], "O31": [9.83, 3.92, 8.94], "O37": [5.29, 1.5, 9.2], "O39": [3.64, 5.94, 8.66], "O42": [9.6, 7.36, -0.92], "O50": [7.42, 10.4, 8.28], "O51": [6.18, 7.47, 9.2], "O53": [4.2, 6.61, 6.24], "O54": [10.5, 4.85, 0.55], "O55": [9.16, 1.39, 7.21], "O60": [2.83, 8.28, 2.98], "O61": [0.87, 7.83, 1.51], "O62": [1.15, 8.58, 9.98], "O65": [6.48, 4.55, 7.14], "O67": [5.17, 9.18, 7.55], "O70": [4.02, 1.1, 4.87], "Ti72": [7.58, 0.46, 6.44], "Ti74": [2.79, 5.31, 6.23], "Ti80": [4.43, -0.22, 6.03], "Ti83": [4.78, 7.29, 7.92], "Ti86": [9.79, 5.31, 10.14], "Ti87": [9.65, 2.19, 8.82], "Ti89": [2.54, 2.26, 7.7], "Ti90": [1.49, 8.35, 5.78], "Ti98": [10.58, 6.33, 7.2], "Ti101": [0.15, 1.06, 6.28], "Ti103": [7.15, 8.58, 7.87], "Ti105": [6.26, 3.05, 8.17], "S108": [9.28, 7.9, 8.69]}}, {"charge": "+1", "unpaired_electrons": 1, "carriers": "on or beside the defect", "formation_energy_in_r2scan_ev": 2.79, "correction_included_in_hse06_ev": 0.14, "bonds_of_the_added_S": "O at 1.67, Ti at 2.31, Ti at 2.46 Å", "new_bonds_between_anions": ["O42–S108 at 1.67 Å"], "atoms_with_most_spin": [{"atom": "Ti103", "spin": 0.76, "from_the_added_atom_angstrom": 2.3, "bonds": "O at 1.90, O at 1.94, O at 2.03, O at 2.03, O at 2.27, S at 2.31 Å"}], "unpaired_electrons_tried_in_either_method": [1], "starts": {"HSE06": 3, "r²SCAN": 15}, "largest_force_ev_per_angstrom": 0.026, "relaxed_positions_of_atoms_that_moved_over_0.15_angstrom": {"O1": [3.23, 9.15, 5.46], "O2": [3.68, 8.37, 9.27], "O7": [8.91, 9.46, 0.21], "O10": [9.65, 1.3, 10.42], "O18": [6.38, 1.81, 6.88], "O28": [0.76, 9.99, 6.49], "O30": [3.54, 0.76, 7.58], "O31": [9.81, 3.92, 8.93], "O42": [9.68, 7.34, -0.86], "O48": [5.68, 9.78, 10.22], "O50": [7.53, 10.41, 8.35], "O51": [6.1, 7.39, 9.26], "O53": [4.24, 6.68, 6.23], "O54": [10.54, 4.83, 0.54], "O60": [2.85, 8.25, 3.02], "O61": [0.91, 7.83, 1.52], "O62": [1.15, 8.59, 9.98], "O63": [8.15, 8.84, 3.08], "O65": [6.51, 4.46, 7.09], "O67": [5.11, 9.23, 7.54], "O70": [4.02, 1.2, 4.9], "Ti72": [7.56, 0.4, 6.45], "Ti74": [2.8, 5.41, 6.36], "Ti80": [4.44, -0.14, 6.06], "Ti83": [4.79, 7.36, 7.92], "Ti86": [9.8, 5.3, 10.14], "Ti87": [9.6, 2.2, 8.81], "Ti90": [1.5, 8.41, 5.79], "Ti103": [7.22, 8.56, 8.04], "S108": [9.3, 7.82, 8.71]}}, {"charge": "0", "unpaired_electrons": 0, "lowest_of_the_charges_tried_at_fermi_levels": "above 2.65 eV and below 3.75 eV", "formation_energy_in_r2scan_ev": 3.9, "bonds_of_the_added_S": "Ti at 2.18, Ti at 2.41, Ti at 2.74, Ti at 2.75 Å", "other_minima": [{"uncorrected_energy_over_this_in_hse06_ev": 2.15, "unpaired_electrons": 0, "carriers": "some trapped elsewhere in the film"}], "unpaired_electrons_tried_in_either_method": [0, 2], "starts": {"HSE06": 2, "r²SCAN": 13}, "largest_force_ev_per_angstrom": 0.03, "relaxed_positions_of_atoms_that_moved_over_0.15_angstrom": {"O6": [6.18, 10.28, 5.5], "O7": [8.79, 9.43, 0.15], "O13": [6.58, 7.19, 6.87], "O18": [6.39, 1.87, 6.89], "O42": [10.0, 6.96, 0.3], "O50": [7.37, 10.31, 8.32], "O54": [10.62, 4.47, 0.41], "O62": [1.09, 8.53, 10.01], "O65": [6.5, 4.51, 7.11], "Ti72": [7.5, 0.44, 6.44], "Ti80": [4.34, -0.02, 6.07], "Ti97": [10.51, 8.61, 0.04], "Ti103": [7.42, 8.47, 7.93], "Ti105": [6.22, 3.07, 8.2], "S108": [9.24, 7.69, 8.82]}}, {"charge": "−1", "unpaired_electrons": 1, "carriers": "on or beside the defect", "lowest_of_the_charges_tried_at_fermi_levels": "above 3.75 eV", "formation_energy_in_r2scan_ev": 6.79, "correction_included_in_hse06_ev": -0.08, "bonds_of_the_added_S": "Ti at 2.16, Ti at 2.44, Ti at 2.67, Ti at 2.77 Å", "atoms_with_most_spin": [{"atom": "Ti98", "spin": 0.7, "from_the_added_atom_angstrom": 2.4, "bonds": "O at 1.94, O at 1.96, O at 1.98, O at 2.00, O at 2.17, S at 2.44 Å"}, {"atom": "Ti74", "spin": 0.11, "from_the_added_atom_angstrom": 5.2, "bonds": "O at 1.88, O at 1.96, O at 1.98, O at 2.05, O at 2.07, O at 2.18, O at 2.23 Å"}], "other_minima": [{"uncorrected_energy_over_this_in_hse06_ev": -0.15, "unpaired_electrons": 1, "carriers": "some trapped elsewhere in the film"}, {"uncorrected_energy_over_this_in_hse06_ev": 0.06, "unpaired_electrons": 1}], "unpaired_electrons_tried_in_either_method": [1], "starts": {"HSE06": 3, "r²SCAN": 9}, "largest_force_ev_per_angstrom": 0.033, "relaxed_positions_of_atoms_that_moved_over_0.15_angstrom": {"O6": [6.17, 10.27, 5.5], "O7": [8.79, 9.42, 0.15], "O18": [6.4, 1.86, 6.89], "O35": [1.45, 2.19, 0.88], "O42": [10.0, 6.95, 0.32], "O50": [7.37, 10.28, 8.32], "O54": [10.63, 4.45, 0.41], "O57": [6.49, 8.35, 1.28], "O62": [1.13, 8.53, 10.03], "O65": [6.48, 4.49, 7.1], "Ti72": [7.51, 0.41, 6.44], "Ti80": [4.32, -0.01, 6.06], "Ti90": [1.45, 8.46, 5.8], "Ti97": [10.51, 8.61, 0.03], "Ti103": [7.47, 8.44, 7.95], "Ti105": [6.22, 3.05, 8.19], "S108": [9.31, 7.73, 8.84]}}]}